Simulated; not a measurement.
{"formula": "K2SiO3", "space_group": "P2_1/c", "property": "relaxed structure and ground state", "method": {"name": "r²SCAN+D3", "program": "dft", "in_general": "The crystal is relaxed with density functional theory in a plane-wave PAW code, using r²SCAN+D3, with spin. That is r²SCAN, a meta-GGA functional, with the D3(BJ) correction for dispersion forces. DFT starts from a learned potential's guess (PET-MAD or PET-OMat) where that lies near the starting structure, and from the starting structure too where the guess goes far. A few collinear magnetic orders are tried wherever a moment survives, and the relaxation keeps the starting symmetry unless such an order lowers it. All this is at 0 K, for perfectly ordered crystals, without zero-point energy, spin–orbit coupling or a Hubbard U. D3 adds an attraction between pairs of atoms, whose strength goes by their elements and their numbers of neighbours. It is used with Becke–Johnson damping and without its three-body term. D4 has one, but its pair terms differ too, since they depend on charges and have other fitted numbers. In the binding between layers, chains or molecules, that difference outweighed the triples in about half of 38 crystals that we compared. For some elements the pairs' strength can change abruptly with the number of neighbours, which put steps of up to 75 meV per atom in the energies of their measured crystals as we scaled the cells. Such steps turned up with Cr, Mn, Fe, Co, Ni, Ge, Mo, Tc, Ru, Pd, In, Sn, W, Re, Tl and Pb, though seldom with some of them."}, "values": {"volume_Å3_per_atom": 16.35, "density_g_per_cm3": 2.61, "formation_energy_eV_per_atom": -2.578, "band_gap_eV": 4.63, "least_direct_gap_eV": 4.64, "magnetic_order": "none"}, "structure": {"cell": {"a": 6.232, "b": 12.652, "c": 15.654, "beta": 107.46}, "sites": [["K", "4e", 0.0261, 0.1168, 0.4188], ["K", "4e", 0.1127, 0.1148, 0.8593], ["K", "4e", 0.1118, 0.6987, 0.3004], ["K", "4e", 0.2712, 0.5852, 0.5287], ["K", "4e", 0.3423, 0.5033, 0.7792], ["K", "4e", 0.4193, 0.6419, 0.9976], ["Si", "4e", 0.1739, 0.116, 0.6358], ["Si", "4e", 0.2735, 0.1524, 0.1013], ["Si", "4e", 0.4728, 0.2474, 0.2864], ["O", "4e", 0.0615, 0.5821, 0.8512], ["O", "4e", 0.1006, 0.0636, 0.1136], ["O", "4e", 0.1317, 0.2331, 0.583], ["O", "4e", 0.2714, 0.7297, 0.6573], ["O", "4e", 0.2865, 0.0367, 0.5818], ["O", "4e", 0.3102, 0.197, 0.3377], ["O", "4e", 0.3534, 0.1406, 0.7372], ["O", "4e", 0.3936, 0.1311, 0.0265], ["O", "4e", 0.4728, 0.1708, 0.1993]], "relaxed_in": "r²SCAN+D3", "starting_structure": "a measured one from the Crystallography Open Database", "before_relaxation": {"space_group": "P2_1/c", "cell": {"a": 6.27, "b": 12.808, "c": 15.788, "beta": 107.47}, "sites": [["K", "4e", 0.0203, 0.1136, 0.4194], ["K", "4e", 0.1092, 0.1185, 0.8619], ["K", "4e", 0.1189, 0.6938, 0.3005], ["K", "4e", 0.2738, 0.5856, 0.5283], ["K", "4e", 0.3442, 0.5062, 0.7802], ["K", "4e", 0.4253, 0.645, 0.9961], ["Si", "4e", 0.1718, 0.1206, 0.6372], ["Si", "4e", 0.2729, 0.1506, 0.1034], ["Si", "4e", 0.467, 0.245, 0.2875], ["O", "4e", 0.0604, 0.5869, 0.8501], ["O", "4e", 0.1018, 0.0627, 0.1131], ["O", "4e", 0.1327, 0.2363, 0.5846], ["O", "4e", 0.28, 0.7324, 0.655], ["O", "4e", 0.2825, 0.0426, 0.5838], ["O", "4e", 0.3049, 0.1966, 0.3375], ["O", "4e", 0.3492, 0.1441, 0.7373], ["O", "4e", 0.3991, 0.1306, 0.0325], ["O", "4e", 0.4681, 0.1689, 0.2026]]}}, "measured": ["Measured at an unlisted temperature: a = 6.270 Å, b = 12.808 Å, c = 15.788 Å and β = 107.47° (Revue de Chimie Minerale 18, 593, 1981; COD 1530995). The relaxed volume is 2.6% smaller. In the measured cell, the relaxed fractional coordinates put every atom within 0.10 Å of its measured place."], "notes_on_the_results": {"notes": ["Relaxed K₂SiO₃: space group P2_1/c, 72 atoms in the primitive cell, 16.35 Å³ per atom, 2.61 g/cm³", "Neighbours: K1 has 6 O at 2.67 to 2.86 Å. K2 has 6 O (5 at 2.68 to 2.78 and 1 at 3.17 Å). K3 has 6 O at 2.61 to 2.93 Å [2 more O at 3.44 to 3.54 Å]. K4 has 5 O at 2.55 to 2.84 Å [1 more O at 3.47 Å]. K5 has 6 O at 2.55 to 2.77 Å [1 more O at 3.40 Å]. K6 has 7 O at 2.71 to 3.48 Å and 2 K at 3.32 and 3.42 Å [1 more O at 3.59 Å]. Si1, Si2 and Si3 have 4 O at 1.59 to 1.68 Å [SiO₄ tetrahedron, angles 103 to 118°]. O1, O5 and O6 have 1 Si at 1.60 Å and 5 K at 2.55 to 3.17 Å. O2 has 1 Si at 1.61 Å and 5 K at 2.70 to 2.75 Å. O3 has 2 Si at 1.68 Å (133° apart) and 4 K (2 at 2.84 to 2.86 and 2 at 3.47 to 3.48 Å). O4 has 1 Si at 1.60 Å and 6 K (4 at 2.70 to 2.86 and 2 at 3.34 to 3.40 Å). O7 and O9 have 2 Si at 1.67 to 1.68 Å (130 to 132° apart) and 2 K at 2.61 to 2.78 Å. O8 has 1 Si at 1.59 Å and 4 K at 2.55 to 3.16 Å. The shortest Si–Si distance is 3.04 Å and K–Si 3.21 Å.", "Formation energy: −2.578 eV per atom, from bcc K (space group Im-3m), Si (space group Fd-3m) and O₂ molecules.", "Magnetism: no moments survive from a start with parallel spins.", "Band gap (r²SCAN+D3): 4.63 eV, indirect, from the zone-boundary point k = (0, 0.5, 0.5) to Γ. The least direct gap is 4.64 eV, at Γ. Here k is in the reciprocal axes of the conventional cell."]}, "run_times": {"this_calculation": ["The learned potential PET-MAD, first guess at the structure, which DFT may not use (72 atoms): 20 s on 4 vCPUs (AMD EPYC).", "r²SCAN+D3 single point, 2 runs (72 atoms): 51 s (8 k-points, spin-polarised) and 65 s (45 k-points) on 16 vCPUs.", "r²SCAN+D3 relaxation (72 atoms, 8 k-points, 6 steps): 49 s on 16 vCPUs (Intel Xeon).", "r²SCAN+D3 single point with band energies, 2 runs (72 atoms, 8 k-points): 60 s (bands at 20 k-points) and 1.8 min (bands at 37 k-points) on 16 vCPUs.", "s-dftd3, D3 dispersion energies at several volumes (72 atoms): 2 s on 4 vCPUs (AMD EPYC).", "Together these used 90 vCPU-minutes."]}}